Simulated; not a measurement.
{"formula": "LaZnSbS", "space_group": "R-3m", "property": "lattice thermal conductivity", "of": {"temperature_K": 300}, "method": {"name": "the phonons' Boltzmann equation with three-phonon, four-phonon and isotope scattering but none by electrons, and wave-like tunnelling between branches, on forces from r²SCAN+rVV10", "program": "The DFT code, phono3py 4.13 and FourPhonon 1.3, with our own scripts for the force constants", "known_error": "In our test of r²SCAN near 300 K on 44 crystals that are bonded in three dimensions, it lay typically 13% above single crystals' measured values and 50% above polycrystals', and one in ten was off by a factor of 2. None of those was a metal or a magnet, or held hydrogen."}, "notes": ["The crystal is taken as perfectly ordered, and any mixing of its elements on one kind of site, as in a solid solution, would usually lower the conductivity, and greatly if their masses differ widely.", "The conductivity is a mean over directions, for the perfect lattice as it is at 0 K, whether or not that survives to this temperature.", "The force constants were fitted to the forces in 108 randomly displaced supercells, without the long-range forces of Born charges, which need a gap.", "The strongest bonds set the cubic forces' share, which says little of a loosely held atom.", "The carriers' medians are weighted by the heat that each mode carries, and that of the free path needn't be the product of the other two. These medians follow whichever modes still carry the heat, so more scattering can raise them.", "The carriers' speed along a direction is only its part that way, and the figures that name no direction are of the mean.", "Branches are counted from the lowest at each wavevector.", "The phonons' mesh has 1,521 wavevectors, and a listed mode's share of the heat is that of all its equivalent wavevectors together. The modes nearest Γ also stand for the longer waves that the mesh misses, so their shares, and those of the lowest frequencies, depend on the mesh.", "Tunnelling between branches is in the conductivity, and is left out of the shares of the heat and of the medians.", "The heat capacity and the diffusivity too are the vibrations' alone.", "The supercells' electrons are smeared by 0.2 eV, which weakens any anomaly that comes from the Fermi surface.", "Wavevectors q are in the reciprocal axes of the conventional cell.", "The values leave out spin–orbit coupling."], "caution": "Some of these results are doubtful; see the notes after them.", "structure": {"cell": {"a": 4.583, "c": 35.09}, "sites": [["La", "6c", 0, 0, 0.1125], ["Zn", "6c", 0, 0, 0.304], ["Sb", "6c", 0, 0, 0.383], ["S", "6c", 0, 0, 0.1965]], "relaxed_in": "r²SCAN+rVV10", "starting_structure": "a calculated one from the Alexandria database"}, "values": {"conductivity_W_per_m_K": 2.5, "conductivity_by_axis_W_per_m_K": {"a": 3.1, "b": 3.1, "c": 1.3}, "isotopically_pure_conductivity_W_per_m_K": 2.5, "conductivity_in_100_nm_grains_W_per_m_K": 1.8, "conductivity_by_axis_within_one_100_nm_grain_W_per_m_K": {"a": 2.2, "b": 2.2, "c": 0.79}, "frequency_below_which_heat_is_carried_in_100_nm_grains_cm-1": {"50%": 48, "90%": 110}, "percent_of_heat_by_the_lowest_three_branches_in_100_nm_grains": 57, "lattice_thermal_diffusivity_mm2_per_s": 1.7, "isochoric_heat_capacity_MJ_per_m3_K": 1.49, "heat_carriers": {"median_free_path_nm": 27, "median_speed_km_per_s": 1.9, "median_lifetime_ps": 14, "percent_of_heat_capacity_that_carries_half_the_heat": 1.4}, "heat_carriers_along_the_best_direction": {"median_speed_km_per_s": 1.4, "median_lifetime_ps": 13, "percent_of_heat_capacity_that_carries_half_the_heat": 1.1}, "heat_carriers_along_the_worst_direction": {"median_speed_km_per_s": 1.4, "median_lifetime_ps": 25, "percent_of_heat_capacity_that_carries_half_the_heat": 0.23}, "frequency_below_which_heat_is_carried_cm-1": {"50%": 40, "90%": 96}, "percent_of_heat_by_frequency_cm-1": {"0 to 20": 17, "20 to 40": 33, "40 to 60": 27, "60 to 80": 9, "80 to 100": 4, "100 to 120": 3, "120 to 140": 2, "over 140": 4}, "percent_of_heat_by_branch": {"1": 23, "2": 24, "3": 19, "4": 9, "5": 6, "6": 2, "7 to 24": 17}, "modes_that_carry_the_most_heat": [{"branch": 3, "at": "q = (1/13, 0, 0)", "equivalent_wavevectors": 6, "frequency_cm-1": 27, "speed_km_per_s": 4.1, "lifetime_ps": 32, "percent_of_heat": 3.9}, {"branch": 3, "at": "q = (0, 1/13, 1/3)", "equivalent_wavevectors": 6, "frequency_cm-1": 28, "speed_km_per_s": 4.0, "lifetime_ps": 33, "percent_of_heat": 3.1}, {"branch": 3, "at": "q = (0, 0, 1/3)", "equivalent_wavevectors": 2, "frequency_cm-1": 12, "speed_km_per_s": 3.8, "lifetime_ps": 190, "percent_of_heat": 2.8}, {"branch": 2, "at": "q = (1/13, 0, 0)", "equivalent_wavevectors": 6, "frequency_cm-1": 13, "speed_km_per_s": 2.2, "lifetime_ps": 69, "percent_of_heat": 2.4}, {"branch": 2, "at": "q = (1/13, 0, 1/3)", "equivalent_wavevectors": 6, "frequency_cm-1": 15, "speed_km_per_s": 2.2, "lifetime_ps": 76, "percent_of_heat": 2.2}, {"branch": 3, "at": "q = (1/13, 0, 1/3)", "equivalent_wavevectors": 6, "frequency_cm-1": 29, "speed_km_per_s": 4.0, "lifetime_ps": 22, "percent_of_heat": 2.1}, {"branch": 4, "at": "q = (1/13, 1/13, 1/3)", "equivalent_wavevectors": 12, "frequency_cm-1": 46, "speed_km_per_s": 3.7, "lifetime_ps": 17, "percent_of_heat": 1.9}, {"branch": 1, "at": "q = (1/13, 0, 1/3)", "equivalent_wavevectors": 6, "frequency_cm-1": 13, "speed_km_per_s": 1.9, "lifetime_ps": 81, "percent_of_heat": 1.6}], "heat_capacity_weighted_anharmonic_linewidth_percent_of_frequency": 2.3, "cubic_forces_at_classical_thermal_displacements_percent_of_harmonic": 22, "four_phonon_percent_of_heat_carrying_phonons_scattering": 8, "tunnelling_percent_of_conductivity": 4}, "ground_state": {"method": "r²SCAN+rVV10", "program": "dft", "energy_above_hull_meV_per_atom": 66, "magnetic_order": "none"}, "notes_on_the_results": {"notes": ["In r²SCAN+rVV10 the crystal has no gap, or one of under 0.1 eV. Heat that electrons carry, which is most of a good metal's, is left out, and so is their scattering of phonons. In our test, InAs, InSb and black phosphorus, whose calculated gaps are under 0.1 eV, came within 13% of their measured conductivities. Cu, TiC and θ-TaN came within 15% of the lattice's part in published calculations that have that scattering, but W was 4 times as high. Al was about 2 to 3.5 times as high as published even without it. TiN, HfN, TaC and NbC, which were checked for their high values, were 4 to 9 times as high as published lattice parts.", "The conductivity would be 9% higher without four-phonon scattering, and 3% lower in the relaxation-time approximation.", "Our own correction for the longest sound waves, which phono3py's mesh samples poorly, gives 9% of the conductivity.", "The grains' walls are taken to scatter every phonon. The conductivity in grains includes 0.09 W/(m K) of tunnelling, which was calculated again with the walls' scattering added to the modes' widths. The values by axis within one grain include tunnelling.", "Tunnelling isn't calculated again for the mean values without four-phonon scattering and with one isotope of each element, but is held at 0.09 W/(m K).", "By the fitted force constants, the lowest optical mode at Γ is 33 cm⁻¹, moving the atoms mostly perpendicular to c, with 57% of its kinetic energy on Sb, 31% on Zn and 11% on La; and the lowest mode of the waves that double the cell, at q = (0, 0, 3/2), is 13 cm⁻¹, moving the atoms mostly perpendicular to c, with 37% of its kinetic energy on Sb, 37% on La and 18% on Zn. Under 40 cm⁻¹ the fit can be off by tens of cm⁻¹, and can hide a weak instability. A mode can be low because its atoms are heavy, so these shares needn't show which atom is held most loosely.", "A separate calculation of its harmonic spectrum, by frozen waves, found no imaginary mode at its own wavevectors.", "The remaining notes are on the crystal's structure and ground state.", "The ground state's bands, in r²SCAN+rVV10, touch or overlap only slightly, and that functional can close a real gap."]}, "run_times": {"this_property": ["Drawing of randomly displaced supercells: 1 s on 4 vCPUs (AMD EPYC).", "r²SCAN+rVV10 single point, 112 runs: from 11 s (40 atoms, 12 k-points) to 49 s (40 atoms, 48 k-points) on 16 vCPUs (AMD EPYC), summing to 39 min.", "phono3py and FourPhonon, phonon Boltzmann transport with three-phonon scattering and randomly sampled four-phonon processes, after a fit of force constants to given forces (8 atoms, 1,521 three-phonon q-points): 3.3 min on 16 vCPUs (AMD EPYC).", "Together these used 11 vCPU-hours."]}}